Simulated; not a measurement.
{"formula": "CsBa2Al2F11", "space_group": "I4/mmm", "property": "electric field gradients and quadrupole couplings", "method": {"name": "r²SCAN", "program": "dft", "known_error": "In our tests on 74 crystals, 83 quadrupole couplings of various elements lay typically 10% from the measured ones, and within 25% four times in five, though small ones can be far off."}, "notes": ["The gradients are for atoms at rest. Vzz is the tensor's principal value of largest size. A coupling is the size of eQVzz/h, for the isotope's tabulated quadrupole moment Q (Stone, IAEA, INDC(NDS)-0833, 2021). A site's number counts its element's sites in the structure's order.", "The remaining notes are on the crystal's structure and ground state.", "The gap of a halide in r²SCAN is typically 25 to 35% too narrow, by our tests."], "values": {"sites": {"Cs": {"Vzz_1e21_V_per_m2": -2.88, "asymmetry": 0.0, "isotope": "133Cs", "quadrupole_coupling_size_MHz": 0.239, "highest_NQR_line_MHz": 0.051}, "Ba": {"Vzz_1e21_V_per_m2": -0.81, "asymmetry": 0.0, "isotope": "137Ba", "quadrupole_coupling_size_MHz": 4.61, "highest_NQR_line_MHz": 2.3}, "Al": {"Vzz_1e21_V_per_m2": 0.89, "asymmetry": 0.0, "Vzz_axis": "along c (towards a neighbouring F)", "isotope": "27Al", "quadrupole_coupling_size_MHz": 3.15, "highest_NQR_line_MHz": 0.946}, "F1": {"Vzz_1e21_V_per_m2": 11.9, "asymmetry": 0.0}, "F2": {"Vzz_1e21_V_per_m2": 3.89, "asymmetry": 0.0}, "F3": {"Vzz_1e21_V_per_m2": 5.09, "asymmetry": 0.12}}}, "structure": {"cell": {"a": 5.979, "c": 14.575}, "sites": [["Cs", "2a", 0, 0, 0], ["Ba", "4d", 0, 0.5, 0.25], ["Al", "4e", 0, 0, 0.3763], ["F", "2b", 0, 0, 0.5], ["F", "4e", 0, 0, 0.2499], ["F", "16m", 0.2129, 0.2129, 0.37]], "relaxed_in": "r²SCAN", "starting_structure": "a calculated one, made by putting other elements into a structure from the Materials Project or the Crystallography Open Database and relaxing it with the learned potential PET-OMat"}, "ground_state": {"method": "r²SCAN", "program": "dft", "energy_above_hull_meV_per_atom": 0, "magnetic_order": "none"}, "notes_on_the_results": {"notes": ["By Löwdin's projections, Al's p orbital along the axis of Vzz holds 0.37 electrons, and the two across it 0.38 each on average. These counts move charge from anions to cations, so they compare only between sites with like neighbours, and to about 0.03 electron. In our tests an imbalance of under 0.2 electron followed the gradient poorly."]}, "run_times": {"this_property": ["r²SCAN single point with electric field gradients (16 atoms, 147 k-points): 19 s on 4 vCPUs (Intel Xeon).", "r²SCAN single point (16 atoms, 147 k-points): 21 s on 4 vCPUs (Intel Xeon).", "Together these used 2.7 vCPU-minutes."]}}